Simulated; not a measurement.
{"formula": "La2MgPt3Ga4", "space_group": "P-4m2", "property": "orbital make-up of the electronic states", "method": {"name": "r²SCAN, with Löwdin's projections of the states", "program": "our DFT code", "known_error": "In our tests on 61 crystals, our DFT code and VASP agreed within 0.05 eV on a centre and 1 point on a share nine times in ten, but another choice of orbitals often changes a share by 10 to 60% of itself, and typically moves a centre by 0.1 eV, or by 0.3 for an early metal's d and 0.7 for a metal's p."}, "notes": ["Our DFT code projects the states on free atoms' orbitals, made orthogonal by Löwdin's method, and our own script averages over energy, so counts and shares are approximate.", "A shell's centre is the mean energy of the middle 80% of its filled states, over all its element's atoms, and its marks are the means around their 10% and 90% points. Its count includes its share of the bonds, so a formally empty shell has one too.", "Energies are from the Fermi level, and states are counted down to −12 eV, or −17 for La 5d, Ga 4s and Ga 4p. A shell may have gaps between its marks, so its centre is a mean and needn't be a level. Weight in a distant band can pull a mark far out, and the centre too.", "Densities of states are of both spins, and are converged to about 5%, except beside narrow peaks and in dips. Those at the Fermi level are averaged over about 0.1 eV, so beside a steep edge they take in its tail.", "The rest of the states lies in shells that aren't named, such as most elements' outer s, or in no orbital, as between the atoms. Most metals' empty p shells aren't projected on, so their neighbours' counts and shares take in part of that weight.", "The d shell of La is wide enough to take in part of the neighbours' states, so its weight in the filled states and at the Fermi level can be too high.", "The f shell of La is empty in the free atom, so its count is mixed in from other states, and its weight in the filled states and at the Fermi level depends much on the projection.", "These states are calculated without spin–orbit coupling, which would split Pt 5d."], "structure": {"cell": {"a": 4.301, "c": 10.858}, "sites": [["La", "2g", 0, 0.5, 0.2624], ["Mg", "1a", 0, 0, 0], ["Pt", "1b", 0.5, 0.5, 0], ["Pt", "2g", 0, 0.5, 0.6272], ["Ga", "1c", 0.5, 0.5, 0.5], ["Ga", "1d", 0, 0, 0.5], ["Ga", "2g", 0, 0.5, 0.8573]], "relaxed_in": "r²SCAN", "starting_structure": "a calculated one from the Alexandria database"}, "values": {"filled_shells": {"La 5d": {"electrons_per_atom": 2.1, "centre_eV": -2.46, "lower_mark_eV": -6.8, "upper_mark_eV": -0.2}, "La 4f": {"electrons_per_atom": 0.2, "centre_eV": -1.85, "lower_mark_eV": -4.8, "upper_mark_eV": -0.2}, "Pt 5d": {"electrons_per_atom": 9.0, "centre_eV": -3.46, "lower_mark_eV": -4.9, "upper_mark_eV": -2.0}, "Ga 4s": {"electrons_per_atom": 1.2, "centre_eV": -6.57, "lower_mark_eV": -8.7, "upper_mark_eV": -1.7}, "Ga 4p": {"electrons_per_atom": 2.3, "centre_eV": -2.76, "lower_mark_eV": -6.2, "upper_mark_eV": -0.3}}, "states_at_the_fermi_level_per_eV_per_atom": 0.54, "mean_states_per_eV_per_atom_in_ranges_from_the_fermi_level": {"−1.5 to 0 eV": 0.54, "−0.3 to 0 eV": 0.64, "0 to 0.3 eV": 0.52, "0 to 1.5 eV": 0.41}, "shares_at_the_fermi_level_percent": {"Ga 4p": 42, "La 5d": 30, "Pt 5d": 15, "La 4f": 3, "Ga 4s": 2, "the rest": 7}, "states_at_the_fermi_level_per_eV_per_atom_of_its_element": {"La 5d": 0.8, "La 4f": 0.081, "Pt 5d": 0.28, "Ga 4s": 0.032, "Ga 4p": 0.57}}, "ground_state": {"method": "r²SCAN", "program": "our DFT code", "energy_above_hull_meV_per_atom": 40, "magnetic_order": "none"}, "notes_on_the_results": {"notes": ["Within 1.5 eV of the Fermi level the density of states, per eV and atom and averaged over about 0.1 eV, is highest (0.76) at −0.35 eV. It stays above half of that from −1.33 to +0.78 eV. Within 1.5 eV of the Fermi level it is lowest (0.31) at the upper end of that range."]}, "run_times": {"this_property": ["Our DFT code, r²SCAN single point with density of states (10 atoms, 256 k-points, 1,350-point k-mesh for the density of states): 33 s on 16 vCPUs (AMD EPYC)."]}}